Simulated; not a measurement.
{"defect": "a vacancy of O", "place": "0.1 Å into the Si from interface 2, Si(001) under Si₂N₂O", "stack": "Si₂N₂O on Si(001)", "series": ["the O vacancy in a stack of Si₂N₂O on Si(001), by its depth at interface 2, Si(001) under Si₂N₂O"], "model": "The clean cell has 244 atoms and is 11.5 × 11.5 Å in the plane. It repeats 18 Å of Si and 10 Å of amorphous Si₂N₂O, with no vacuum. In the plane the Si has r²SCAN's lattice constant (a = 5.444 Å). The film is one small, fully bonded network of about 2.9 g/cm³, which stands in for the glass. The channel's atoms with one, two and three bonds to O or N number 2, 6 and 1 at interface 1, and 2, 6 and 1 at interface 2. The cell is one of 48 networks that were annealed by switching bonds under a model of springs, with eight H atoms on chosen sorts of site. The learned potential PET-MAD relaxed the lowest, and r²SCAN chose among eight for a low energy, a clean gap, a small field in the channel and a usual density. The first choice broke bonds as it aged, and this is a later one. The cell was aged until 47 anneals and pushes with PET-MAD proposed nothing that r²SCAN put 0.01 eV lower. r²SCAN then relaxed its atoms and its period. A real interface has many local structures, and this is only one.", "method": "Plane-wave PAW DFT in our DFT code, with waves that fade out about a cutoff of 510 eV and end at 561, the one k-point (¼, ¼, ¼) and 0.01 eV of Gaussian smearing. The meta-GGA r²SCAN and the screened hybrid HSE06 each relaxed all the atoms, at a fixed lattice. The learned potential PET-MAD, which knows no charge, relaxed 48 starts near this site and proposed 12 forms. Rough neutral single points, and then the relaxed states' orbitals, suggested which charges could be stable with the Fermi level between about -1.6 and 2.7 eV on HSE06's scale below. No charge past ±4 was tried, nor past ±2 in a cell that differs from the clean one only by an O atom or an added H. r²SCAN relaxed the likeliest forms, and some that were built by rule, with the charge +2, +1, 0, −1 or −2. In each charge that it held, it also relaxed any new form among the lowest two that another learned potential found from those forms and 32 or more distortions. That search had two rounds, whose starts and forms are counted together, repeats included. The second had more and other distortions, and handed up to twice as many forms to r²SCAN. HSE06 relaxed the lowest of them and further starts, with the charge 0. Each charge's lowest state was then solved again, in every functional, with a free spin and a search for lower electronic states. A charge counts only if it stays at the defect. Its periodic images are removed by this study's own solution of Komsa and Pasquarello's model, with a Gaussian charge and a fitted dipole between layers of calculated permittivity, lined up at the far atoms. As a check, HSE06 relaxed each state again in a cell of twice the area, without that search. A layer's band edges are calculated apart, in the same functional on a k-mesh, and lined up by the potential at its inner atoms. They are the bulk material's, and lack a thin layer's confinement, though a monolayer's are those of the lone sheet. A crystal's have r²SCAN's shift from spin–orbit coupling, which nothing else has, and a glass's lie in the tails of its bands. No energy has vibrations or temperature.", "known_errors": "Against 10 measured levels of dangling bonds at Si and SiC under SiO₂, HSE06 was 0.58 eV off on average (28% of the gap). That failed our check, as it did no better between like cases than predicting no change. On Si its +1/0 levels were on average 0.31 eV too low (28%), and its 0/−1 levels 0.13 eV too high (12%). On SiC those of a C adatom over a second-layer C, which may not be the measured centre, were 2.01 eV too high (62%). Against 46 measured levels of main-group defects in bulk crystals, placed in the middle of such stacks' channels, HSE06 gave a value for 43, and was 0.13 eV off on average (7% of the gap). That missed our marks, but beat predicting no change between like cases. Against 24 measured levels of transition metals placed likewise, HSE06 was 0.18 eV off on average (13% of the gap). That passed our check. Against 9 measured levels in insulators, which are less surely assigned, HSE06 gave a value for 7, and was 0.54 eV off on average (8% of the insulator's calculated gap), mostly too low. That missed our marks, but beat predicting no change between like cases. Against 36 measured valence offsets at insulators, HSE06 was 0.73 eV off on average (36% of their size), mostly too low. That missed our marks, but beat predicting no change between like cases. HSE06's isotropic hyperfine couplings were a median of 22% from 9 measured ones. That missed our marks, but beat predicting no change between like cases. A 4×4 k-mesh moved r²SCAN's formation energies of seven defects by up to 0.03 eV (about 1%) in a stack on Si that is 12 Å wide, and a Si vacancy's by 0.18 eV (about 5%) in one of 11 Å. The search for forms had one round unless the method says two, and it can miss a lower one, above all in a glass. After one round, a harder search put some charge over 0.1 eV lower in r²SCAN in 18 of 70 random defects, by 0.55 eV on average (19% of those formation energies) and up to 1.3. After two, a third round did so in 8 of 50 others, by 0.47 eV on average (23% of those formation energies) and up to 1.0. A state with fewer than two unpaired electrons had our DFT code's light search for lower electronic states, and its standard one lowered none of 180 such states. In 139 defects, VASP's r²SCAN levels on the same structures differed by 0.02 eV on average (0.8% of the first layer's HSE06 gap).", "notes": ["Other charges were tried only in r²SCAN, which gave none that HSE06 took up. This cell can't show a shallow level."], "conventions": "Edges, levels and orbitals count from each functional's own valence edge of Si, where that layer comes nearest to the defect. A formation energy has the Fermi level there, and exchanges atoms with O₂ molecules. Atoms keep their numbers in the clean stack. The near atoms' places count from the defect's centre, with z across the layers. Each is at its periodic image nearest that, so a bond may cross the cell's edge. An IAO charge is an atom's charge in our DFT code's intrinsic atomic orbitals.", "the_site_in_the_clean_stack_in_HSE06": {"atoms": [{"atom": "O240", "bonds_angstrom": ["Si 1.608", "Si 1.655"], "bond_angles_degrees": [132.4], "iao_charge": -0.91}], "distances_between_its_neighbours_angstrom": [2.98]}, "band_edges_eV": {"HSE06": {"Si": {"valence": 0.0, "conduction": 1.13}, "amorphous Si₂N₂O": {"valence": -1.78, "conduction": 3.23}}, "HISS": {"Si": {"valence": 0.0, "conduction": 1.41}, "amorphous Si₂N₂O": {"valence": -2.08, "conduction": 3.8}}, "TASK": {"Si": {"valence": 0.0, "conduction": 1.0}, "amorphous Si₂N₂O": {"valence": -1.65, "conduction": 3.65}}, "r²SCAN": {"Si": {"valence": 0.0, "conduction": 0.76}, "amorphous Si₂N₂O": {"valence": -1.42, "conduction": 2.65}}, "G₀W₀ from HSE06, in the bulk crystal, on HSE06's scale, with no like correction to the defect's levels": {"known_error": "G₀W₀'s edges aren't shown to be better than the hybrids'. It has no vertex terms or vibrations, its gap of Si is 1.41 eV, or 26% over the 1.12 measured at room temperature, and a start from r²SCAN made seven crystals' gaps 6 to 15% narrower.", "Si": {"valence": -0.55, "conduction": 0.86}}}, "lowest held charges as the Fermi level rises through the gap of Si": {"HSE06": ["0"], "HISS": ["0"], "TASK": ["0"], "r²SCAN": ["0"]}, "charge_states": [{"charge": "0", "formation_energy_eV": {"HSE06": 5.2, "HISS": 5.6, "r²SCAN": 5.35}, "in_HSE06": {"net_spin_moment_mu_B": 0, "atoms": [{"atom": "Si208", "bonds_angstrom": {"O226": 1.631, "O234": 1.641, "O244": 1.658, "Si3": 2.473}, "bond_angles_degrees": [91.5, 100.6, 105.7, 110.0, 114.1, 131.2], "iao_charge": 1.38, "iao_charge_in_the_clean_stack": 1.8}, {"atom": "Si3", "bonds_angstrom": {"O225": 1.658, "Si14": 2.406, "Si12": 2.407, "Si208": 2.473}, "bond_angles_degrees": [92.9, 103.4, 106.4, 107.6, 120.2, 122.7], "iao_charge": 0.51, "iao_charge_in_the_clean_stack": 1.05}], "distances_across_the_defect_angstrom": {"Si208–Si3": 2.47}, "new_bonds_angstrom": {"Si3–Si208": 2.47}, "largest_move_of_a_host_atom_angstrom": {"within 5 Å": 0.31, "beyond": 0.12}, "included_correction_for_periodic_images_eV": 0.0, "near_atoms_angstrom": {"Si3": [-1.26, 0.14, 0.52], "Si208": [0.26, 0.01, -1.42], "O244": [1.48, -1.05, -1.78], "O226": [0.75, 1.46, -1.98], "O234": [-0.95, -0.57, -2.37], "O225": [-2.61, 0.33, -0.43], "H120": [2.65, 0.46, -0.48], "Si14": [-1.66, -1.72, 1.99], "Si12": [-1.29, 2.11, 1.91], "Si8": [3.13, 0.33, 0.91], "Si17": [2.3, -1.61, 2.0], "Si26": [0.33, -1.66, 3.34], "O238": [-1.51, -3.49, -0.59], "Si16": [2.44, 2.21, 2.16], "Si204": [-0.79, -1.72, -3.53], "Si198": [-3.75, 0.24, -1.53], "N124": [1.08, -3.86, -0.75]}}, "change of HSE06's formation energy in a cell of twice the area, eV": 0.01}], "charges_tried_and_not_held": {"r²SCAN": {"+2": "a hole lay in the stack's own filled states, wholly or in part", "+1": "a hole lay in the stack's own filled states, wholly or in part", "−1": "an electron lay in the stack's own empty states, wholly or in part", "−2": "an electron lay in the stack's own empty states, wholly or in part"}}, "agreement_of_the_functionals": {"formation_energies_of_one_sign": "1 of 1"}, "run_times": ["r²SCAN relaxation in our DFT code, 12 runs (243 to 244 atoms): 43 to 800 s each on 16 vCPUs (AMD EPYC, AMD EPYC 9755, Intel Xeon).", "search of the defect's forms with the learned potential PET-MAD, 2 runs (243 atoms): 331 to 445 s each on 16 vCPUs (AMD EPYC).", "r²SCAN single point with a search for lower states in our DFT code, 2 runs (243 to 244 atoms): 87 to 295 s each on 16 vCPUs (AMD EPYC, Intel Xeon).", "r²SCAN rough single points on the proposed forms in our DFT code, 2 runs (243 atoms): 64 to 129 s each on 16 vCPUs (Intel Xeon 6975P-C).", "relaxations with a learned potential, and not DFT, 2 runs (243 atoms): 4 to 13 s each on one shared H100.", "HSE06 relaxation in our DFT code, 2 runs (243 to 244 atoms): 251 to 1,404 s each on 16 vCPUs (AMD EPYC, Intel Xeon).", "HSE06 single point with a search for lower states in our DFT code, 2 runs (243 to 244 atoms): 364 to 1,306 s each on 32 vCPUs (AMD EPYC, Intel Xeon).", "HISS single point with a search for lower states in our DFT code (243 atoms): 65 s on one H100.", "HISS single point with a search for lower states in our DFT code (244 atoms): 365 s on 32 vCPUs (AMD EPYC).", "TASK single point with a search for lower states in our DFT code (243 atoms): 14 s on one H100.", "TASK single point with a search for lower states in our DFT code (244 atoms): 93 s on 16 vCPUs (AMD EPYC).", "HSE06 relaxation in our DFT code (488 atoms): 35 s on one H200.", "HSE06 relaxation in our DFT code (487 atoms): 34 s on one H100."]}